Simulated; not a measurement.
{"formula": "TlFeBr3", "space_group": "Pnma", "property": "Bader charges", "method": {"name": "r²SCAN+U+rVV10 (U = 2.5 eV on Fe), with Bader's analysis of the density", "program": "our DFT code", "known_error": "In our tests on over 100 crystals, our DFT code's and VASP's mean charges of an element differed by 0.01 e in the median, and by about 0.3 e at most, in perchlorates, where our DFT code's match a calculation with all the electrons."}, "notes": ["A Bader charge is not an oxidation state: in a salt it's usually smaller, and in an alloy it also counts how the atoms share the space.", "Our own script averages the atoms' charges, and gives any maximum of the density on a bond between two like atoms of a non-metal or metalloid to those atoms.", "The values leave out spin–orbit coupling.", "The remaining notes are on the crystal's structure and ground state.", "In our tests on five chlorides and bromides, the gap in r²SCAN with a U was up to 1.5 eV too narrow.", "With spin–orbit coupling a gap in r²SCAN+U+rVV10 is usually too narrow, so it needn't be nearer the real one than the gap without.", "r²SCAN+U+rVV10 can choose the wrong magnetic order, or give one to a crystal that really has none."], "structure": {"cell": {"a": 9.253, "b": 3.98, "c": 14.958}, "sites": [["Tl", "4c", 0.0574, 0.25, 0.1717], ["Fe", "4c", 0.3398, 0.25, 0.9464], ["Br", "4c", 0.2252, 0.25, 0.7929], ["Br", "4c", 0.3256, 0.25, 0.5041], ["Br", "4c", 0.4743, 0.25, 0.1015]], "relaxed_in": "r²SCAN+U+rVV10 (U = 2.5 eV on Fe)", "starting_structure": "a calculated one from the Materials Project"}, "values": {"mean_charges_e": {"Tl": 0.7, "Fe": 1.24, "Br": -0.65}, "mean_basin_volumes_Å3": {"Tl": 29.3, "Fe": 12.1, "Br": 32.1}}, "ground_state": {"method": "r²SCAN+U+rVV10", "program": "our DFT code", "energy_above_hull_meV_per_atom": 0, "magnetic_order": "antiferromagnetic"}, "run_times": {"this_property": ["Our DFT code, r²SCAN+U+rVV10 single point with Bader charges (20 atoms, 72 k-points, spin-polarised): 54 s on 16 vCPUs (AMD EPYC)."]}}